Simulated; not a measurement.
{"formula": "Ti2Co", "space_group": "Cmcm", "property": "plasma frequency and Fermi velocity", "method": {"name": "r²SCAN", "program": "The DFT code and BoltzTraP2 26.3.1", "known_error": "In our tests on 28 metals, its plasma frequencies missed the measured ones by 13% in the median and were mostly too high, most of all in the magnets Fe and FeSn, at 1.7 and 2.6 times the measured."}, "notes": ["BoltzTraP2 interpolated the bands from 396 irreducible k-points. The sums over the Fermi surface are at 300 K, without spin–orbit coupling. The plasma frequency is Drude's, unscreened. All electrons are taken to have one mean free path λ, which isn't calculated. Correlations that make electrons heavier are left out.", "These are the figures of the magnetic order that is given, and can change much with that order.", "The remaining notes are on the crystal's structure and ground state.", "r²SCAN puts the magnetic metals Cr, Fe and Co too low in energy beside many of their compounds, so one that has been made can seem unstable, most of all where that element is among its competing phases.", "r²SCAN can give a metal moments that are too large, or that the real one lacks, and can choose the wrong order."], "caution": "The crystal's structure or ground state is in some doubt; see the notes after the results.", "values": {"plasma_frequency_eV": 3.21, "rms_fermi_velocity_1e5_m_per_s": 2.65, "resistivity_times_mean_free_path_1e-16_ohm_m2": 14.2, "lowest_plasma_frequency_eV": 2.26, "highest_plasma_frequency_eV": 3.61, "resistivity_times_mean_free_path_along_best_axis_1e-16_ohm_m2": 11.1, "resistivity_times_mean_free_path_along_worst_axis_1e-16_ohm_m2": 25.5, "spin_polarisation_of_current_percent": 0}, "structure": {"cell": {"a": 3.073, "b": 13.216, "c": 4.283}, "sites": [["Ti", "4c", 0, 0.0779, 0.25], ["Ti", "4c", 0, 0.7631, 0.25], ["Co", "4c", 0, 0.4216, 0.25]], "relaxed_in": "r²SCAN", "starting_structure": "a calculated one from the Open Quantum Materials Database"}, "ground_state": {"method": "r²SCAN", "program": "dft", "energy_above_hull_meV_per_atom": 43, "magnetic_order": "ferrimagnetic"}, "notes_on_the_results": {"notes": ["The plasma frequency is 3.61 eV along a, 3.57 along c and 2.26 along b, with a root mean square of 3.21.", "The resistivity times λ is 11.1 × 10⁻¹⁶ Ω m² along a, 12.2 along c and 25.5 along b, with a harmonic mean of 14.2.", "The mean plasma frequency is 2.27 eV for the majority spin and 2.27 eV for the minority spin, which add in squares. In these sums the two spins have 0.56 and 0.25 states per eV and atom, with root-mean-square velocities of 2.25 and 3.39 × 10⁵ m/s. With one relaxation time, the current's spin polarisation is 0%.", "The remaining notes are on the crystal's structure and ground state.", "Another structure of this formula, one built by analogy with a form of Ti₂Rh, in space group I4/mmm, lies 29 meV per atom below the crystal."]}, "run_times": {"this_property": ["r²SCAN single point with band energies, 3 runs (6 atoms, 1,080 k-points, spin-polarised): from 21 s (bands at 396 k-points) to 28 s (bands at 168 k-points) on 16 vCPUs (Intel Xeon), summing to 75 s.", "BoltzTraP2, band interpolation and Boltzmann transport, 2 runs (6 atoms, 12 bands): 6 s (168 irreducible k-points) and 7 s (396 irreducible k-points) on 4 vCPUs (AMD EPYC).", "Together these used 21 vCPU-minutes."]}}